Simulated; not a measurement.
{"formula": "Sr2ZnBiSb", "space_group": "Cmc2_1", "property": "electric field gradients and quadrupole couplings", "method": {"name": "r²SCAN+rVV10", "program": "dft", "known_error": "In our tests on 74 crystals, 83 quadrupole couplings of various elements lay typically 10% from the measured ones, and within 25% four times in five, though small ones can be far off."}, "notes": ["The gradients are for atoms at rest. Vzz is the tensor's principal value of largest size. A coupling is the size of eQVzz/h, for the isotope's tabulated quadrupole moment Q (Stone, IAEA, INDC(NDS)-0833, 2021, and for Bi arXiv:2503.19488). A site's number counts its element's sites in the structure's order. The gradients are calculated with harder PAW data than usual, which can change the gradients at elements other than Bi by about a tenth.", "Spin–orbit coupling is left out, which can move the gradients at and beside Bi and Sb. In our tests it moved some heavy elements' by next to nothing, and Bi's in Bi₂Se₃ by over half.", "The remaining notes are on the crystal's structure and ground state.", "The ground state's two gaps alone don't show whether spin–orbit coupling has inverted the bands.", "Without spin–orbit coupling, the gap in r²SCAN+rVV10 of a compound of Pb, Bi or Po can be far wider than the real one, as it is in PbTe and Bi₂Te₃.", "With spin–orbit coupling a gap in r²SCAN+rVV10 is usually too narrow, unless the bands are inverted, so it needn't be nearer the real one than the gap without."], "caution": "Some of these results are doubtful; see the notes after them.", "structure": {"cell": {"a": 4.716, "b": 17.783, "c": 7.715}, "sites": [["Sr", "4a", 0, 0.0222, 0], ["Sr", "4a", 0, 0.2033, 0.3019], ["Zn", "4a", 0, 0.4126, 0.151], ["Bi", "4a", 0, 0.1661, 0.7372], ["Sb", "4a", 0, 0.4344, 0.7861]], "relaxed_in": "r²SCAN+rVV10", "starting_structure": "a calculated one from the Open Quantum Materials Database"}, "values": {"sites": {"Sr1": {"Vzz_1e21_V_per_m2": 2.28, "asymmetry": 0.13, "isotope": "87Sr", "quadrupole_coupling_size_MHz": 16.8, "highest_NQR_line_MHz": 2.8}, "Sr2": {"Vzz_1e21_V_per_m2": 3.38, "asymmetry": 0.23, "isotope": "87Sr", "quadrupole_coupling_size_MHz": 25.0, "highest_NQR_line_MHz": 4.14}, "Zn": {"Vzz_1e21_V_per_m2": 1.59, "asymmetry": 0.77, "isotope": "67Zn", "quadrupole_coupling_size_MHz": 4.69, "highest_NQR_line_MHz": 1.29}, "Bi": {"Vzz_1e21_V_per_m2": -38.9, "asymmetry": 0.57, "Vzz_axis": "at 84° to its shortest bond (to Zn)", "isotope": "209Bi", "quadrupole_coupling_size_MHz": 397, "highest_NQR_line_MHz": 64.4}, "Sb": {"Vzz_1e21_V_per_m2": 18.8, "asymmetry": 1.0, "isotope": "121Sb", "quadrupole_coupling_size_MHz": 247, "highest_NQR_line_MHz": 65.4}}}, "ground_state": {"method": "r²SCAN+rVV10", "program": "dft", "energy_above_hull_meV_per_atom": 21, "magnetic_order": "none"}, "notes_on_the_results": {"notes": ["By Löwdin's projections, Bi's p orbital along the axis of Vzz holds 1.45 electrons, and the two across it 1.35 each on average. These counts move charge from anions to cations, so they compare only between sites with like neighbours, and to about 0.03 electron. In our tests an imbalance of under 0.2 electron followed the gradient poorly.", "Where the asymmetry is near 1, Vzz's sign and axis say little."]}, "run_times": {"this_property": ["r²SCAN+rVV10 single point with electric field gradients (10 atoms, 144 k-points, 800 eV cutoff): 96 s on 4 vCPUs (AMD EPYC).", "r²SCAN+rVV10 single point (10 atoms, 144 k-points): 47 s on 4 vCPUs (AMD EPYC).", "Together these used 9.5 vCPU-minutes."]}}